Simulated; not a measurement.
{"fragment": "Ti(NH3)F", "formula": "TiH3NF", "face": "TiN(100)", "about": "Part of a network of reactions for the thermal atomic layer deposition of TiN on itself. The slab was cut from the crystal at rev-vdW-DF2's lattice (a = 4.230 Å), and is 6.4 Å thick, with its lowest 50% of atoms held and N and Ti outermost. In rev-vdW-DF2 it had the lowest surface energy of 6 endings with the film's own formula, of 6 low-index faces that aren't polar, each in its smallest cell. In rev-vdW-DF2's tests of this slab with Cl, CO and an adatom, a finer k-mesh than the energies' moved an energy of adsorption by up to 0.03 eV (1.4%), a wider cell (where the site was the same) by 0.010 eV (0.5%), and more held layers by 0.12 eV (6.2%), where the percentages are of those energies' mean size. Its low work function can bring the program's warning of density in the vacuum, but 7.5 Å more vacuum moved the energies of NH₃, NH₂ and Br by under 0.001 eV (0.1% of their binding). Vibrations are taken on a rigid slab, so by the reduced mass the stretch of a bond to one of its N, other than H's, can be a quarter or more too low.", "method": "Plane-wave PAW DFT. rev-vdW-DF2 made the structures and vibrations, from starts that learned potentials proposed, and r²SCAN+rVV10, optB88-vdW and RPBE are single points on those structures. optB88-vdW is close kin to rev-vdW-DF2, so their agreement shows little, and RPBE has no dispersion, so it binds large fragments too weakly. A star marks what is adsorbed. Each fragment is alone in its cell on a clean face, where a film that grows is crowded and rough. Energies are electronic, with no zero-point energy unless they say so. The slab is Ti48N48, with its lowest 48 atoms held, in a cell of 1.07 nm² by 25 Å, with a dipole correction. Its k-mesh is 2×2 shifted for structures and 3×3 for energies, which are extrapolated from a Gaussian smearing of 0.2 eV. Each energy had a search for lower electronic states. rev-vdW-DF2's also tested for a magnet, and the other methods have spin only where it found one. Free molecules and solids were relaxed in rev-vdW-DF2 too, in cells and meshes of their own, and each method has one cutoff for them and the slab. Atoms count as bonded within 1.22 times the sum of their covalent radii plus 0.1 Å, and hollows of different stacking aren't told apart. Wavenumbers are with the slab held still, so by the reduced mass the stretch of a bond to one of its atoms is too low, by up to about half where that atom is much the lighter.", "search": "The learned potential PET-MAD relaxed 112 starts, which were made by docking it at random sites. It then tried 64 changes to the lowest. Another learned potential relaxed 144 more starts. DFT relaxed 5 of the proposed structures.", "known_errors": ["Against 9 binding energies of H, O and small molecules on Ru, Rh and Ir, derived from measurements, the mean absolute error was 0.33 eV (29% of the mean size) in rev-vdW-DF2, 0.49 (43%) in r²SCAN+rVV10, 0.33 (29%) in optB88-vdW and 0.29 (25%) in RPBE. In rev-vdW-DF2, all of them were too strong. RPBE's error is mostly that of NH₃ and two alkanes, which it binds too weakly or not at all. In rev-vdW-DF2, 7 differences between them of over 0.2 eV (0.61 on average) were 25% off, and 100% had the right sign. So rev-vdW-DF2 missed our pass mark (0.2 eV and 25%, with differences under 50% off and 85% right in sign). Trends between faces are barely tested. No measured case had a halogen, a precursor or a large ligand, or was on Mo or a compound.", "In all 26 whole reactions that were checked against tabulated enthalpies (of metal halides, carbonyls and RuO₄), all four methods put the way from the gaseous precursor to the film too far uphill, by a mean 1.6 to 1.9 eV a molecule (47% to 57% of the mean size). Their spread doesn't show this error, and how it's shared among the steps is unknown.", "A random 75 early fragments were searched again, about three times as hard and from another seed. In rev-vdW-DF2 that found a state over 0.1 eV lower (3% of a mean formation energy) in 6 of them, by at most 0.8 eV. The larger ones among them had had about 50 to 65 starts on PET-MAD, where later ones have 112."], "formation_energy_eV": {"reaction": "Ti(solid) + HF(g) + NH3(g) → Ti(NH3)F* + 0.5 H2(g)", "rev-vdW-DF2": -1.78, "r²SCAN+rVV10": -1.93, "optB88-vdW": -1.96, "RPBE": -0.87, "range": "1.09 eV, 67% of their mean size (0.18 eV without RPBE)", "signs": "agree"}, "in_rev-vdW-DF2": {"bonded": "Ti to 1 N and 4 Ti; F to 1 Ti", "bonds_to_the_slab_Å": {"Ti1–N(s)": [1.89], "Ti1–Ti(s)": [2.86, 2.9, 3.05, 3.05], "F2–Ti(s)": [2.21]}, "own_bonds_Å": {"Ti1–F2": 1.89, "Ti1–N3": 2.21, "N3–H4": 1.03, "N3–H5": 1.03, "N3–H6": 1.03}, "bader_charge_e": 0.34, "bader_charges_e": {"Ti1": 1.13, "F2": -0.75, "N3": -1.17, "H4": 0.4, "H5": 0.37, "H6": 0.36}, "work_function_eV": {"clean": 3.17, "with_it": 2.54}, "d_band_centre_of_the_bonded_atoms_when_clean_eV": 0.79, "largest_move_of_a_slab_atom_Å": 0.12, "wavenumbers_cm-1": "47 82 104 117 162 169 218 293 385 464 514 549 1150 1556 1564 3213 3322 3364", "poses_and_their_eV_above_it_on_the_structures_mesh": [["Ti to 1 N and 4 Ti; F to 1 Ti", 0.0], ["Ti to 2 N and 2 Ti", 0.19], ["Ti to 2 N and 2 Ti", 0.2]], "structure_Å": "Ti1 0.00 0.00 1.89; F2 0.26 -1.85 2.12; N3 0.16 1.88 3.04; H4 0.83 2.42 2.46; H5 -0.72 2.42 3.08; H6 0.54 1.82 3.99; Ti(s) -0.59 2.19 -0.15; Ti(s) -2.29 -0.38 -0.09; Ti(s) 0.28 -2.12 -0.07; Ti(s) 2.02 0.46 -0.09; N(s) -0.14 0.05 0.00"}, "run_times": ["a search for a fragment's poses with the learned potential PET-MAD (102 atoms): 333 s on 16 vCPUs (AMD EPYC).", "relaxations with a learned potential, and not DFT (102 atoms): 21 s on one shared H100.", "rev-vdW-DF2 relaxation of a slab, 6 runs (96 to 102 atoms): 72 to 457 s each on 16 vCPUs (AMD EPYC, Intel Xeon).", "rev-vdW-DF2 single point on a slab, with a search for lower electronic states, 3 runs (96 to 102 atoms): 53 to 339 s each on 16 vCPUs (AMD EPYC, Intel Xeon).", "r²SCAN+rVV10 single point on a slab, with a search for lower electronic states, 2 runs (96 to 102 atoms): 141 to 226 s each on 16 vCPUs (AMD EPYC).", "optB88-vdW single point on a slab, with a search for lower electronic states, 2 runs (96 to 102 atoms): 53 to 93 s each on 16 vCPUs (AMD EPYC).", "RPBE single point on a slab, with a search for lower electronic states, 2 runs (96 to 102 atoms): 79 to 125 s each on 16 vCPUs (AMD EPYC, Intel Xeon).", "rev-vdW-DF2 force constants of an adsorbate by finite differences in the DFT code (102 atoms): 663 s on 16 vCPUs (AMD EPYC)."]}